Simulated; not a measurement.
{"formula": "Tb5O4(SeO3)2Cl3", "space_group": "C2/m", "property": "a calculation that gave no result", "of": {"calculation": "a search for hops in a learned potential", "settings": {"ion": "Cl", "by": "interstitial"}}, "method": {"name": "a search for hops in a learned potential, for the crystal as relaxed in r²SCAN", "program": "UPET 0.3.1, and our DFT code"}, "notes": ["The remaining notes are on the crystal's structure and ground state.", "Tb is calculated as trivalent, with its 4f electrons held in the core, so their moment and levels are left out. Its PAW file is pslibrary's, regenerated with an added f projector that was set by agreement with VASP.", "Tb's filled 4f level can really lie above the anions' bands, and narrow the gap greatly.", "The gap in r²SCAN is usually too narrow, unless a real 4f level lies inside it."], "structure": {"cell": {"a": 12.186, "b": 5.455, "c": 9.811, "beta": 90.62}, "sites": [["Tb", "2a", 0, 0, 0], ["Tb", "4i", 0.2876, 0, 0.8961], ["Tb", "4i", 0.4012, 0, 0.235], ["Se", "4i", 0.0923, 0, 0.3159], ["Cl", "2d", 0, 0.5, 0.5], ["Cl", "4i", 0.1641, 0, 0.6497], ["O", "4i", 0.2257, 0, 0.2843], ["O", "8j", 0.0563, 0.2375, 0.2048], ["O", "8j", 0.1441, 0.2543, 0.9408]], "relaxed_in": "r²SCAN", "starting_structure": "a calculated one from the Materials Project"}, "ground_state": {"method": "r²SCAN", "program": "our DFT code", "energy_above_hull_meV_per_atom": 1, "magnetic_order_without_4f_moments": "none"}, "notes_on_the_results": {"notes": ["No barrier is given for interstitial Cl in all three directions, since the search in the learned potential failed to reach the saddle of a hop that may decide the barrier. So DFT had no sound path to calculate. The search ran in the learned potential PET-OMat, in a supercell of 60 atoms that repeats every 9.8 Å, with the crystal's lattice held. The interstitial and its saddles were then relaxed again in a cell of 300 atoms (15.7 Å), whose energies are given. The potential has no notion of charge. The interstitial can rest in several forms. Form A is a pair of Cl atoms 3.09 Å apart that share one Cl1 site. Form B, which is 1.75 eV higher, is at (0.00, 0.50, 0.00), with 8 O at 2.58 to 2.65 Å and 6 Tb at 2.70 to 2.76 Å. Form C, which is 2.41 eV higher, is at (0.72, 0.50, 0.18), with 7 O at 2.47 to 2.88 Å and 4 Tb at 2.54 to 2.85 Å (1 atom of O has moved 1.5 Å). Energies are counted from the interstitial's lowest form. The interstitial's lowest hops are one from form A to form A, in which 4 atoms move together, by 3.26, 3.23, 1.55 and 1.55 Å, with its saddle at 0.51 eV (0.75 in the smaller cell); one from form A to form A, in which 4 atoms move together, by 3.23, 2.87, 1.55 and 1.55 Å, at 0.53 eV (0.71 in the smaller cell); one from form A to form A, in which 3 atoms move together, by 4.10, 1.55 and 1.55 Å, at 1.14 eV; one from form B to form C, in which 2 atoms move, but not in step, by 4.84 and 3.44 Å, at 3.19 eV; one from form A to form C, in which 2 atoms move, but not in step, by 4.08 and 1.55 Å, at 3.39 eV. Of 18 candidate hops, 7 were followed to a saddle, and 2 of those proved to be several hops in a row. The search dropped 2 of the 18 beforehand, for lying over about 5 eV halfway or for sliding to another resting place. As the potential relaxes them, without DFT, the hops that it followed to a saddle cross the crystal in all three directions at 3.39 eV, which is at best an upper limit. That figure doesn't count as a value. Halfway along, and roughly relaxed by the potential in the smaller cell, one hop whose saddle wasn't reached lies at 0.09 eV (though its saddle is probably over 2.84). The search broke down there, so that is no result. Every barrier, place, length and energy here, but the perfect crystal's, comes from structures that the learned potential relaxed and DFT didn't. The potential's own figures are also in doubt, since the top of a hop that may decide the barrier changes from 0.75 to 0.51 eV between supercells of 60 and 300 atoms. Fixed settings of the search for hops, unless a run says otherwise: BFGS relaxes the defect's forms to 0.015 eV/Å or for 150 steps, whichever comes first. Each hop is first relaxed halfway along, in up to 5 of the roomiest ways past the atoms in between. Only hops that may bear on a barrier, and a few more, get a band, by one of those ways. Another way gets one only if its middle lies below that band's top, so a lower way can be missed. A band starts with 5 to 9 images between its ends, and has springs of 1 eV/Å² and the improved tangent. FIRE moves it to 0.3 eV/Å or for 25 steps, and then, with its top image climbing and looser limits for the others, to 0.04 eV/Å or for 80 steps. A band that passes a resting place is split there. A top image that hasn't settled is then moved on its own, by BFGS. A hop is given up if its ends relax to other places, if over 0.12 eV/Å is left on its top image, or if an atom jumps over 2.2 Å between images. In a larger cell BFGS relaxes each form and saddle to 0.01 eV/Å or for 110 steps, with a saddle kept from moving along its unstable mode, or along its band if none is found. It counts as lost there if its fastest atom's distance to one of its 4 nearest neighbours changes by over 0.3 Å. Any band still running 120 minutes into the search is stopped, and so is any relaxation at 180 minutes. Fixed settings of the denser bands in PET-OMat: up to 12 hops that still have no saddle, and may decide the easiest path or the barrier that was asked for, get such bands from two starts, and keep the lower. Those have 7 to 35 images between their ends, whatever number the run has set, and springs of 5 eV/Å². FIRE moves them whole for up to 250 steps, and only then do their top images climb, by BFGS. They are given up 220 minutes into the search, and in this potential the search's other two limits on time are 180 minutes longer than usual. Within one search, any second potential only recalculates the energies, with no atom moved, and its figures aren't given here."]}, "run_times": {"this_calculation": ["The learned potential PET-OMat, relaxations and nudged elastic bands for an interstitial's hops, then single points of the smaller cell in MACE-MPA-0 (61 atoms, at least 7 paths, minima and saddles relaxed again with 301 atoms): 1.8 h on 16 vCPUs (Intel Xeon)."]}}